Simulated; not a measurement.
{"property": "binding energies and charge levels of a defect pair", "host": "SiGe, ordered as zinc blende (the real alloy is random)", "formula": "SiGe", "space_group": "F-43m", "defect": "P on a site of Si next to Sb on a site of Si", "symbol": "P_Si–Sb_Si", "method": "The defects' values and the gaps are calculated by DFT, and not measured. The main ones are the hybrid HSE06's, with r²SCAN's beside them where those were obtained. The program is the DFT code, a plane-wave PAW code, at 420 eV, with one mean-value k-point in each supercell. In every functional the cell is held at r²SCAN's lattice, and the host's sites and the distances between them are r²SCAN's. At each charge r²SCAN relaxed many starts in the small cell (sites, bonds made or broken, spins and random moves), and the best of those in the main cell. HSE06 then relaxed the best few at the charges that might be stable, with further starts where a carrier might settle on one atom. In the main cell the lowest states' energies add r²SCAN's change from that k-point to a 2×2×2 mesh. Charged cells have Kumagai and Oba's correction (Phys. Rev. B 89, 195205), by our own code, with the static permittivity. Band edges are the perfect crystal's in the same functional, a hybrid's from a coarse mesh plus r²SCAN's change to a fine one, and they aren't shifted to the measured gap. As a check of the size, r²SCAN's lowest structures were relaxed again in the large cell. There is no spin–orbit coupling, dispersion term or vibrational energy. Each run's spin is collinear and fixed. Open shells with no net spin were tried only on dangling bonds in a covalent crystal, or where some moments had turned over by themselves. Holes on separate anions were mostly tried only with parallel spins, so their net spin is undecided.", "known_error": "Against 60 measured levels of pairs, most of them in Si and none a deep one in an oxide, this method's HSE06 missed by 0.09 eV on average and by at most 0.42, so close levels or spins may be in the wrong order, and 14 of the 60 came out metastable or at or beyond a band's edge. Against 18 measured binding energies HSE06 missed by 0.21 eV on average and by at most 0.74, nearly always binding too strongly. Other functionals' values weren't checked against measurements. Levels in wide-gap oxides and nitrides are probably less sure, since they move with the share of exact exchange. The large cell moved about 95% of r²SCAN's levels and bindings by 0.09 eV or less, though it tends to move a layered host's further. Searching 61 defects again, with three times the random moves, found a lower state in HSE06 for 5 of them, by 0.2 to 0.5 eV, and at 7 of 183 stable charges.", "definitions": "The two parts are nearest neighbours of their kinds of site, and an interstitial lies beside its partner or on an atom beside it. A binding energy is the separate parts' energy less the pair's, so it's positive where they attract. At a fixed charge the parts share it in the cheapest way that their counted states allow, which may leave a hole (h⁺) or an electron (e⁻) to the crystal. At a given Fermi level each has its own stable charge, and electrons come and go at that level. A neutral defect is the lowest of its neutral state and its charged ones with their carriers given to the crystal, at the band's edge or self-trapped. Each charge has the lowest sites, shape and spin that were found for it, so a level may join states on unlike sites. Levels are thermodynamic. Stable charges, structures and unlabelled values are HSE06's. A level at or just beyond an edge is of a localised state, and may lie inside the real gap, above all where HSE06's is too narrow. Another functional's values are for the same charges, from its own valence band, and may lie outside its own gap. They're left out where no such state was obtained in it, or its lowest isn't counted. A state isn't counted if a carrier has over 30% of its weight spread on the far half of the atoms, so shallow, hydrogen-like levels are missing, and such a donor or acceptor shows as charged across the gap. Nor is one in which the host breaks down at an extreme charge, by joining its anions with more holes than the parts bring or by further atoms leaving their sites, though most that have a milder charge's shape do count, as do most pairs with v_O at +2. Such states weren't searched in full. A state's energy is its cell's less the perfect cell's, with its electrons exchanged at the valence band's top and no reservoir for its atoms. Its nearest atoms are in Å from its middle. An atom's moment is the spin in its share of the cell, which can be a neighbour's dangling bond's. A small v is a vacancy.", "notes_with_values_in_HSE06_unless_they_name_another_method": ["Some of these results are doubtful; see the notes after them."], "band_gap_eV": {"HSE06": 1.1, "r2SCAN": 0.77}, "binding_energies": {"at_fixed_charge": [{"reaction": "P_Si(+1) + Sb_Si(+1) → P_Si–Sb_Si(+2)", "binding_eV": {"HSE06": -0.28, "r2SCAN": -0.27, "r2SCAN_in_the_large_cell": -0.27}}, {"reaction": "P_Si(+1) + Sb_Si(+1) + e⁻ → P_Si–Sb_Si(+1)", "binding_eV": {"HSE06": -0.13}}], "by_fermi_level_in_HSE06": [{"fermi_level": "the valence band's top", "reaction": "P_Si(+1) + Sb_Si(+1) → P_Si–Sb_Si(+2)", "binding_eV": {"HSE06": -0.28}}, {"fermi_level": "mid-gap", "reaction": "P_Si(+1) + Sb_Si(+1) → P_Si–Sb_Si(+2)", "binding_eV": {"HSE06": -0.28}}, {"fermi_level": "the conduction band's bottom", "reaction": "P_Si(+1) + Sb_Si(+1) + e⁻ → P_Si–Sb_Si(+1)", "binding_eV": {"HSE06": -0.13}}], "between_neutral_defects_in_HSE06": {"binding_eV": {"HSE06": -0.13}, "with_their_carriers_in_the_crystal": ["P_Si–Sb_Si(+1)", "P_Si(+1)", "Sb_Si(+1)"]}, "further_apart_in_r2SCAN": {"charge": 2, "about": "Some pairings beyond nearest neighbours, on the nearest pair's kinds of site, each relaxed once at its spin, with no search. A negative energy means that it's bound more strongly.", "pairings": [{"sites_apart_Å": 5.55, "energy_above_the_nearest_pair_eV": {"r2SCAN": -0.07}}]}}, "stable_charges_in_HSE06": [2, 1], "charge_transition_levels": [{"transition": "(+2/+1)", "above_valence_band_eV": {"HSE06": 0.95, "r2SCAN": 0.65, "r2SCAN_in_the_large_cell": 0.64}, "below_conduction_band_in_HSE06_eV": 0.15}], "levels_at_or_just_beyond_an_edge_in_HSE06": [{"transition": "(+1/0)", "above_valence_band_eV": {"HSE06": 1.18}, "below_conduction_band_in_HSE06_eV": -0.09}], "parts_alone": {"P_Si": {"stable_charges_in_HSE06": [1], "charge_transition_levels": []}, "Sb_Si": {"stable_charges_in_HSE06": [1], "charge_transition_levels": []}}, "states": [{"method": "HSE06, with r²SCAN's change to the finer mesh in its energy", "charge": 2, "stable_for_fermi_levels_eV": [0.0, 0.95], "net_spin_μB": 0, "structure": "One Sb lies on a 4-fold site of Si, with 4 Ge at 2.61 to 2.62 Å. One P lies on a 4-fold site of Si, with 4 Ge at 2.39 to 2.41 Å. Those two atoms are 3.97 Å apart.", "energy_eV": {"HSE06": -5972.153}, "of_which_Kumagai_Oba_correction_eV": 0.458, "nearest_atoms": ["Sb 0.01 1.40 1.40", "P -0.01 -1.40 -1.40", "Ge -1.52 -0.09 -0.10", "Ge -1.41 -2.78 -2.79", "Ge 1.37 0.02 -2.78", "Ge 1.38 -2.78 0.02", "Ge 1.49 2.92 -0.11", "Ge 1.50 -0.11 2.92", "Ge -1.53 2.91 2.90"]}, {"method": "HSE06, with r²SCAN's change to the finer mesh in its energy", "charge": 1, "stable_for_fermi_levels_eV": [0.95, 1.1], "net_spin_μB": 1, "structure": "One P lies on a 4-fold site of Si, with 4 Ge at 2.41 Å. One Sb lies on a 4-fold site of Si, with 4 Ge at 2.61 to 2.63 Å. Those two atoms are 3.93 Å apart. No atom near it has a moment of 0.1 μB.", "energy_eV": {"HSE06": -5971.207}, "of_which_Kumagai_Oba_correction_eV": 0.151, "nearest_atoms": ["P 1.39 -1.39 -0.02", "Sb -1.39 1.39 0.02", "Ge 2.77 -2.77 1.39", "Ge 0.11 -0.11 1.57", "Ge -0.01 -2.79 -1.39", "Ge 2.79 0.01 -1.40", "Ge -2.91 -0.10 -1.49", "Ge 0.10 2.91 -1.49", "Ge -2.91 2.90 1.52"]}, {"method": "HSE06, with r²SCAN's change to the finer mesh in its energy", "charge": 0, "stable_for_fermi_levels_eV": null, "net_spin_μB": 0, "structure": "One P lies between the sites, with 3 Ge at 2.34 Å. One Sb lies on a 4-fold site of Si, with 4 Ge at 2.61 to 2.64 Å. A 4-fold site of Si is empty, 1.18 Å from the P and 3.82 Å from the Sb. Those two atoms are 4.85 Å apart.", "energy_eV": {"HSE06": -5970.026}, "of_which_Kumagai_Oba_correction_eV": 0}, {"method": "HSE06, with r²SCAN's change to the finer mesh in its energy", "charge": -1, "stable_for_fermi_levels_eV": null, "net_spin_μB": 1, "structure": "One Ge lies between the sites, with 1 P at 2.32 Å, 2 Si at 2.45 Å and 1 Ge at 2.58 Å. One P lies between the sites, with 3 Ge at 2.32 to 2.34 Å and 1 Sb at 2.93 Å. One Sb lies on a 4-fold site of Si, with 4 Ge at 2.62 to 3.31 Å and 1 P at 2.93 Å. A 4-fold site of Ge is empty, 1.22 Å from the Ge, 2.31 Å from the P and 2.14 Å from the Sb. A 4-fold site of Si is empty, 1.79 Å from the Ge, 1.16 Å from the P and 3.75 Å from the Sb. The two empty sites are 2.40 Å apart. Its largest moments, in μB, are 0.10 on Ge.", "energy_eV": {"HSE06": -5968.768}, "of_which_Kumagai_Oba_correction_eV": 0.032}, {"method": "HSE06, with r²SCAN's change to the finer mesh in its energy", "charge": -2, "stable_for_fermi_levels_eV": null, "net_spin_μB": 0, "structure": "One Ge lies between the sites, with 1 P at 2.34 Å, 2 Si at 2.45 to 2.46 Å and 1 Ge at 2.59 Å. One P lies between the sites, with 3 Ge at 2.33 to 2.34 Å and 1 Sb at 2.90 Å. One Sb lies on a 4-fold site of Si, with 4 Ge at 2.63 to 3.29 Å and 1 P at 2.90 Å. A 4-fold site of Ge is empty, 1.23 Å from the Ge, 2.29 Å from the P and 2.12 Å from the Sb. A 4-fold site of Si is empty, 1.84 Å from the Ge, 1.14 Å from the P and 3.71 Å from the Sb. The two empty sites are 2.40 Å apart.", "energy_eV": {"HSE06": -5967.357}, "of_which_Kumagai_Oba_correction_eV": 0.223}], "search": {"charges_tried": [-2, -1, 0, 1, 2, 3, 4], "r2SCAN_relaxations_in_the_small_cell": 302, "r2SCAN_relaxations_in_the_main_cell": 20, "HSE06_relaxations": 9}, "host_crystal": {"lattice": "relaxed in r²SCAN", "primitive_cell_Å": ["2.7725 -2.7725 0.0000", "-2.7725 0.0000 -2.7724", "2.7725 2.7725 0.0000"], "atoms_Å": ["Ge 2.7725 2.7725 0.0000", "Si 1.3863 -1.3863 -1.3862"], "static_permittivity_in_r2SCAN_xx_yy_zz": [13.0, 13.0, 13.0], "supercells": {"small": {"atoms": 64, "nearest_image_Å": 11.1}, "main": {"atoms": 216, "nearest_image_Å": 16.6, "matrix": [[3, 6, 3], [3, 0, 3], [3, 0, -3]], "k_point": [0.23, -0.23, -0.25]}, "large": {"atoms": 512, "nearest_image_Å": 22.2}}}, "notes_on_the_results": {"notes_with_values_in_HSE06_unless_they_name_another_method": ["P_Si(+1) is metastable: in r²SCAN the same atoms are 0.15 eV lower as another defect, which isn't counted and wasn't itself searched. There: One P lies on a 4-fold site of Ge, with 3 Si at 2.35 Å and 1 Ge at 2.43 Å. One Ge lies on a 4-fold site of Si, with 1 P at 2.43 Å and 3 Ge at 2.45 to 2.46 Å. Those two atoms are 2.43 Å apart."]}, "run_times": ["search of many r²SCAN relaxations, four at a time, in the small cell, 11 runs (64 atoms): 399 to 2,384 s each on 16 vCPUs (AMD EPYC, Intel Xeon).", "r²SCAN relaxation, in the main cell, 22 runs: 5 to 9 s each on one H100.", "HSE06 band edges, in the primitive cell (2 atoms): 12 s on 32 vCPUs (AMD EPYC).", "r²SCAN band edges, in the primitive cell, 2 runs (2 atoms): 7 to 19 s each on 32 vCPUs (AMD EPYC).", "HSE06 relaxation, in the main cell, 10 runs: 10 to 28 s each on one H100.", "r²SCAN single point, in the main cell on 2×2×2 k-points, 20 runs: 7 to 14 s each on one H100.", "r²SCAN single point, in the main cell, 9 runs: 4 to 6 s each on one H100.", "r²SCAN relaxation, in the large cell, 5 runs: 13 to 29 s each on one H100."]}